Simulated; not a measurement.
{"formula": "HoRhZn", "space_group": "Pnma", "property": "electric field gradients and quadrupole couplings", "method": {"name": "r²SCAN", "program": "our DFT code", "known_error": "In our tests on 74 crystals, 83 quadrupole couplings of various elements lay typically 10% from the measured ones, and within 25% four times in five, though small ones can be far off."}, "notes": ["The gradients are for atoms at rest. Vzz is the tensor's principal value of largest size. A coupling is the size of eQVzz/h, for the isotope's tabulated quadrupole moment Q (Stone, IAEA, INDC(NDS)-0833, 2021).", "In our tests on five metals of lanthanides with 4f in the core, each relaxed in both codes, our DFT code's and VASP's gradients at atoms other than the lanthanide and Pt differed by up to a quarter, and small ones and their asymmetries by more.", "Any hyperfine field from the 4f moments of Ho is left out.", "The remaining notes are on the crystal's structure and ground state.", "Ho is calculated as trivalent, with its 4f electrons held in the core, so their moment and levels are left out. Its PAW file is pslibrary's, regenerated with an added f projector that was set by agreement with VASP."], "caution": "Some of these results are doubtful; see the notes after them.", "structure": {"cell": {"a": 6.869, "b": 3.984, "c": 8.011}, "sites": [["Ho", "4c", 0.0397, 0.25, 0.1843], ["Rh", "4c", 0.2548, 0.25, 0.8766], ["Zn", "4c", 0.1357, 0.25, 0.5633]], "relaxed_in": "r²SCAN", "starting_structure": "a calculated one from the Materials Project"}, "values": {"sites": {"Ho": {"Vzz_1e21_V_per_m2": null}, "Rh": {"Vzz_1e21_V_per_m2": -7.76, "asymmetry": 0.76}, "Zn": {"Vzz_1e21_V_per_m2": -2.52, "asymmetry": 0.31, "Vzz_axis": "at 52° to its shortest bond (to Rh)", "isotope": "67Zn", "quadrupole_coupling_size_MHz": 7.43, "highest_NQR_line_MHz": 2.19}}}, "ground_state": {"method": "r²SCAN", "program": "our DFT code", "energy_above_hull_meV_per_atom": 0, "magnetic_order_without_4f_moments": "none"}, "notes_on_the_results": {"notes": ["In 10²¹ V/m², Vzz comes out as +6.67 (asymmetry 0.05) at Ho. That isn't given as a value, since the 4f electrons are frozen as a round shell, which leaves out their own gradient.", "At Rh, a coarser mesh of k-points may change the gradient by up to a quarter, or by 0.04 × 10²¹ V/m² where it is small."]}, "run_times": {"this_property": ["Our DFT code, r²SCAN single point with electric field gradients (12 atoms, 840 k-points): 15 s on 16 vCPUs (AMD EPYC).", "Our DFT code, r²SCAN single point with electric field gradients (12 atoms, 400 k-points): 39 s on 4 vCPUs (AMD EPYC).", "Together these used 6.6 vCPU-minutes."]}}